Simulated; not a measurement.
{"formula": "Na3Ac3US8", "space_group": "R-3m", "property": "relaxed structure and formation energy", "method": {"name": "r²SCAN+rVV10", "program": "dft", "known_error": "On compounds of Pa to Cm in our tests, with or without rVV10, it missed over 50 measured formation enthalpies by 0.07 to 0.08 eV per atom and 147 volumes by 2.2% on average."}, "notes": ["A learned potential took the relaxation's first steps, and DFT finished it. No distortion of lower symmetry was looked for, except any that an order of spins or orbitals brings, so the crystal may be unstable against one.", "The values with spin–orbit coupling rest on a further run, with no atom moved and the spins started along c. All the others leave it out. With Pa to Cm we haven't tested the coupling's effect on the formation energy against measurement, and it can differ much between functionals and between programs.", "The hull is built from a list of measured and predicted phases of these elements, in the same method. Most of those were relaxed by a learned potential and then loosely by DFT, which in a few left the potential's cell as it was.", "In our tests the cohesive energies of Th to Cm missed by up to 1 eV per atom.", "A label such as S1 counts that element's sites, in the structure's order.", "The formation energy is relative to bcc Na, fcc Ac, α-U and orthorhombic S₈.", "Our list of phases has no other structure of this formula, so none was compared.", "A partly filled 5f shell has several states in r²SCAN, and a calculation can end in one that is up to 0.1 eV per atom above the lowest, with another gap and another ranking of the magnetic orders.", "The moments on uranium are the spins alone, without the orbital moment, which opposes the spin and is usually as large or larger. The real moments on uranium, and their order, may be quite different, or they may vanish.", "Actinium and uranium have no stable isotopes, so this crystal is radioactive.", "r²SCAN+rVV10 can choose the wrong magnetic order, or give one to a crystal that really has none."], "caution": "Some of these results are doubtful; see the notes after them.", "values": {"formation_energy_eV_per_atom": -2.027, "energy_above_hull_meV_per_atom": 77, "cohesive_energy_eV_per_atom": 5.06, "band_gap_eV": 0.61, "gap_is_direct": false, "least_direct_gap_eV": 0.74, "density_g_per_cm3": 4.95, "volume_Å3_per_atom": 27.83, "magnetic_order": "ferromagnetic", "kind_of_order_is_decided_in_this_method": false, "net_moment_μB_per_formula_unit": 2.0, "formation_energy_with_spin_orbit_eV_per_atom": -2.028, "band_gap_with_spin_orbit_eV": 0.76, "dimensions_of_bonding": 3, "is_polar": false, "nearest_neighbours_Å": {"U–S": 2.74, "Ac–S": 2.96, "Na–S": 2.97}, "neighbours": {"Na": "6 S (4 at 2.97 and 2 at 2.98 Å) [NaS₆ octahedron, angles 84 to 96°]", "Ac": "6 S (2 at 2.96 and 4 at 2.99 Å) [AcS₆ octahedron, angles 78 to 102°]", "U": "6 S at 2.74 Å [US₆ octahedron, angles 87 to 93°]", "S1": "3 Ac at 2.96 Å and 3 Na at 2.98 Å", "S2": "1 U at 2.74 Å, 2 Na at 2.97 Å and 2 Ac at 2.99 Å"}, "lowest_mixture_of_other_formulas": [{"formula": "NaAc5S8", "space_group": "I-4", "share_of_atoms": 0.467, "formation_energy_eV_per_atom": -2.453, "structure_is_by_analogy": true}, {"formula": "Na2US3", "space_group": "C2/m", "share_of_atoms": 0.4, "formation_energy_eV_per_atom": -1.694, "structure_is_from": "the Materials Project"}, {"formula": "NaAcS2", "space_group": "I4_1/amd", "share_of_atoms": 0.133, "formation_energy_eV_per_atom": -2.11, "structure_is_by_analogy": true}], "energy_above_that_mixture_meV_per_atom": 77}, "structure": {"cell": {"a": 8.635, "c": 19.395}, "sites": [["Na", "9d", 0.5, 0, 0.5], ["Ac", "9e", 0.5, 0, 0], ["U", "3a", 0, 0, 0], ["S", "6c", 0, 0, 0.2508], ["S", "18h", 0.1536, 0.8464, 0.0768]], "relaxed_in": "r²SCAN+rVV10", "before_relaxation": {"source": "a calculated one from the Alexandria database", "space_group": "R-3m", "cell": {"a": 8.645, "c": 19.993}, "sites": [["Na", "9d", 0.5, 0, 0.5], ["Ac", "9e", 0.5, 0, 0], ["U", "3a", 0, 0, 0], ["S", "6c", 0, 0, 0.2526], ["S", "18h", 0.1529, 0.8471, 0.0742]]}}, "notes_on_the_results": {"notes": ["Another state ties with parallel spins, which are shown by convention.", "Through its 6 S, Na shares edges with 4 Na, 4 Ac and 2 U, and corners with 6 Ac. Through its 6 S, Ac shares edges with 4 Na, 4 Ac and 2 U, and corners with 6 Na. Through its 6 S, U shares edges with 6 Na and 6 Ac.", "The magnetic order is undecided, since the lowest states are too close to rank with confidence.", "A distortion to a lower symmetry shifts atoms by up to 0.01 Å, which is averaged out in the structure that is given. Before that averaging, U has 6 S (2 at 2.72 and 4 at 2.75 Å).", "The band gap is indirect, from the zone-boundary point k = (0, 0, 1.5) to the zone-boundary point k = (0.5, 0, 0.5). Both edges of the gap belong to the majority spin. The least direct gap within one spin lies at the zone-boundary point k = (0.5, 0, 0.5). r²SCAN puts the filled 5f levels of uranium too high and the empty ones too low, so the real gap may be much wider than r²SCAN's. Here k is in the reciprocal axes of the conventional cell."]}, "run_times": {"relaxation_and_ground_state": ["The learned potential PET-OMat, first guess at the structure, which DFT may not use (15 atoms): 7 s on 4 vCPUs (Intel Xeon).", "r²SCAN+rVV10 single point, 3 runs (15 atoms): from 35 s (5×5×5 k-mesh, light settings) to 79 s (3×3×3 k-mesh, spin-polarised) on 4 vCPUs (Intel Xeon), summing to 3.0 min.", "r²SCAN+rVV10 single point, 15 runs (spin-polarised): from 13 s (15 atoms, 128 k-points, light settings) to 30 min (30 atoms, 63 k-points) on 16 vCPUs, summing to 70 min.", "r²SCAN+rVV10 relaxation, 3 runs (spin-polarised): from 3.2 min (15 atoms, 98 k-points, 6 steps) to 11 min (15 atoms, 48 k-points, 11 steps) on 16 vCPUs (Intel Xeon), summing to 24 min.", "r²SCAN+rVV10 single point with band energies, 4 runs (15 atoms, spin-polarised): from 2.2 min (105 k-points, bands at 32 k-points) to 7.7 min (105 k-points, bands at 15 k-points) on 16 vCPUs, summing to 19 min.", "r²SCAN+rVV10+SOC single point with band energies, 2 runs (15 atoms, 3×3×3 k-mesh): 37 min (bands at 14 k-points) and 72 min (with a search for the band edges over many further k-points) on 16 vCPUs (Intel Xeon).", "Together these used 59 vCPU-hours."]}}